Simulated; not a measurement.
{"formula": "Hg2Cd2ZnSe5", "space_group": "I-4m2", "property": "Pockels effect", "method": {"name": "r²SCAN perturbation theory for χ⁽²⁾, the Raman tensors and the Born charges, and r²SCAN+rVV10 finite displacements for the vibrations at Γ, in a clamped cell at 0 K and at low optical frequency", "program": "The DFT code, with our own scripts for combining those by Veithen, Gonze and Ghosez's formula", "known_error": "The error of these figures isn't known, since our tests against measurement counted no such run."}, "notes": ["The values leave out spin–orbit coupling."], "caution": "Some of these results are doubtful; see the notes after them.", "values": {"largest_r_pm_per_V": null, "largest_n3r_pm_per_V": null, "largest_n3r_over_the_permittivity_along_the_field_pm_per_V": null}, "structure": {"cell": {"a": 4.239, "c": 30.427}, "sites": [["Hg", "4e", 0, 0, 0.1977], ["Cd", "4e", 0, 0, 0.406], ["Zn", "2a", 0, 0, 0], ["Se", "2c", 0, 0.5, 0.25], ["Se", "4f", 0, 0.5, 0.0424], ["Se", "4f", 0, 0.5, 0.6452]], "relaxed_in": "r²SCAN+rVV10", "starting_structure": "a calculated one, made by putting other elements into a structure from the Materials Project or the Crystallography Open Database and relaxing it with the learned potential PET-OMat"}, "ground_state": {"method": "r²SCAN+rVV10", "program": "dft", "energy_above_hull_meV_per_atom": 23, "magnetic_order": "none"}, "notes_on_the_results": {"notes": ["This run failed a check, so its figures are only in these notes, as calculated, and aren't given as values. In r²SCAN+rVV10 the gap is only 0.28 eV, under our limit of 0.3 eV, below which a response of third order may be far off. In r²SCAN+rVV10 the least direct gap is only 0.28 eV, under our limit of 0.7 eV, below which a response of third order depends strongly on the gap, and may not be converged. In r²SCAN+rVV10 the least direct gap is only 0.28 eV, under our limit of 0.3 eV, below which the response to a field may not be converged.", "The electrons' response keeps r²SCAN's own gap, which is about 0.3 eV on its k-mesh, though a mesh can miss the band edges. The cell is clamped, as above its acoustic resonances, so the part that a piezoelectric strain adds is left out.", "r in pm/V, with its electrons' and its ions' parts in brackets, and x, y and z along a, b and c: r₅₁ = +7.75 (+5.58, +2.17), r₁₃ = +6.25 (+5.06, +1.19), and symmetry gives the rest.", "The largest coefficient for any polarisation of the light and direction of the field is 8.47 pm/V, for light polarised at θ = 51° from z and φ = 0° from x, and a field at θ = 64° from z and φ = 0° from x. The clamped permittivity along that field is 15.9.", "Of that coefficient, taken as positive, the electrons give +6.24 pm/V and the ions +2.22. The ions' largest parts come from the vibrations at 23 cm⁻¹ (+1.41 pm/V, with its kinetic energy 43% on Hg, 26% on Cd and 26% on Se), 135 cm⁻¹ (+0.97 pm/V, with 77% on Se and 20% on Hg) and 8 cm⁻¹ (−0.49 pm/V, with 83% on Hg and 15% on Se). With the force constants stiffer by an assumed error of 0.06 eV/Å², the largest r would be about 8.45 pm/V. With them as much softer, it could change far more.", "The electrons' refractive index n at low frequency is 3.061 for light polarised across c and 2.917 along it. A field E changes the refractive index n by −n³rE/2.", "The product n³r reaches 230 pm/V, for about the same light and field as r.", "The ratio of n³r to the clamped permittivity along the field reaches 15.1 pm/V, for light polarised at θ = 60° from z and φ = 0° from x, and a field at θ = 41° from z and φ = 0° from x. There n is 3.022, the clamped permittivity is 14.6, and r is 7.96 pm/V, of which the electrons give +6.04 pm/V and the ions +1.92. The ions' largest parts come from the vibrations at 23 cm⁻¹ (+0.92 pm/V, with its kinetic energy 43% on Hg, 26% on Cd and 26% on Se) and 135 cm⁻¹ (+0.64 pm/V, with 77% on Se and 20% on Hg).", "The remaining notes are on the crystal's structure and ground state.", "In r²SCAN+rVV10, a gap as narrow as this crystal's is often half the real one, or less."]}, "run_times": {"this_property": ["r²SCAN DFPT Raman tensors and χ⁽²⁾ with their ground state (10 atoms, 49 k-points, 200-point k-mesh for the density and further k-points of its own for the field's response): 14 min on 16 vCPUs (AMD EPYC).", "r²SCAN+rVV10 finite-difference Γ-point phonons with their ground state (10 atoms, 243 k-points): 11 s on one H100 GPU.", "r²SCAN DFPT permittivity and Born charges with their ground state (10 atoms, 243 k-points, further k-points of its own for the field's response): 7.0 min on 4 vCPUs (Intel Xeon Platinum 8488C).", "Together these used 4.2 vCPU-hours and 11 s of an H100."]}}